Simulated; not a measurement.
{"formula": "FeRuP", "space_group": "Pnma", "property": "altermagnetism and spin splitting", "method": {"name": "r²SCAN", "program": "dft", "known_error": "Its classing of a given order agreed with a second analysis for all 137 antiferromagnets in our tests, so it is as sure as the calculated order and structure."}, "notes": ["In the calculated order, spins are opposed in half of the Fe–Fe pairs at 2.62 Å and in all at 3.73 Å. The real crystal's pattern can be another.", "The remaining notes are on the crystal's structure and ground state.", "r²SCAN puts the magnetic metals Cr, Fe and Co too low in energy beside many of their compounds, so one that has been made can seem unstable, most of all where that element is among its competing phases.", "r²SCAN can give a metal moments that are too large, or that the real one lacks, and can choose the wrong order."], "caution": "The crystal's structure or ground state is in some doubt; see the notes after the results.", "values": {"is_altermagnet": false, "largest_spin_moment_within_a_sphere_μB": 1.71, "best_other_order_less_best_altermagnet_meV_per_magnetic_atom": -11}, "structure": {"cell": {"a": 5.712, "b": 3.748, "c": 6.612}, "sites": [["Fe", "4c", 0.1401, 0.25, 0.0683], ["Ru", "4c", 0.0173, 0.25, 0.6676], ["P", "4c", 0.2577, 0.25, 0.3846]], "relaxed_in": "r²SCAN", "starting_structure": "a calculated one from the Open Quantum Materials Database"}, "ground_state": {"method": "r²SCAN", "program": "dft", "energy_above_hull_meV_per_atom": 33, "magnetic_order": "antiferromagnetic"}, "notes_on_the_results": {"notes": ["It isn't an altermagnet, since a translation takes one spin's atoms to the other's, which makes the two spins' bands the same at every k-point. Of the orders that were searched, the best altermagnet lies 11 meV per Fe higher. That compares the best order of each sort on the structure and k-points of the search's rougher runs, and so leaves out what each gains by relaxing.", "The remaining notes are on the crystal's structure and ground state.", "In its magnetic order, a distortion strains the crystal by up to 0.7% and shifts atoms by up to 0.01 Å, which is averaged out in the structure that is given."]}}